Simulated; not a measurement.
{"formula": "La8Rh3IrAu4", "space_group": "R-3m", "property": "electric field gradients and quadrupole couplings", "method": {"name": "r²SCAN", "program": "dft", "known_error": "In our tests on 74 crystals, 83 quadrupole couplings of various elements lay typically 10% from the measured ones, and within 25% four times in five, though small ones can be far off."}, "notes": ["Spin–orbit coupling is left out, which can move the gradients at and beside Ir and Au. In our tests it moved some heavy elements' by next to nothing, and Bi's in Bi₂Se₃ by over half."], "caution": "Some of these results are doubtful; see the notes after them.", "structure": {"cell": {"a": 8.424, "c": 21.677}, "sites": [["La", "6c", 0, 0, 0.2397], ["La", "18h", 0.1661, 0.8339, 0.573], ["Rh", "9d", 0.5, 0, 0.5], ["Ir", "3b", 0, 0, 0.5], ["Au", "3a", 0, 0, 0], ["Au", "9e", 0.5, 0, 0]], "relaxed_in": "r²SCAN", "starting_structure": "a calculated one from the Alexandria database"}, "values": {"sites": null}, "ground_state": {"method": "r²SCAN", "program": "dft", "energy_above_hull_meV_per_atom": 39, "magnetic_order": "none"}, "notes_on_the_results": {"notes": ["The gradients are for atoms at rest. Vzz is the tensor's principal value of largest size, in 10²¹ V/m², and η its asymmetry. C_Q is the size of eQVzz/h, for ¹⁹⁷Au, which has spin 3/2 and Q = +547 mb (Stone, IAEA, INDC(NDS)-0833, 2021). A site's number counts its element's sites in the structure's order. None is given as a value, since a gradient at Au didn't settle.", "The gradient at Au1 didn't settle, since its Vzz of about +1.63 changes by 0.57 on a coarser mesh of k-points.", "The gradient at Au2 didn't settle, since its Vzz of about +0.78 changes by 0.43 on a coarser mesh of k-points.", "Vzz at other sites: La1 −1.16, La2 −1.19, Rh −1.93, Ir −4.95.", "At another element's site that isn't called unsure, a coarser mesh of k-points may change the gradient by up to a quarter, or by 0.04 × 10²¹ V/m² where it is small."]}, "run_times": {"this_property": ["r²SCAN single point with electric field gradients, 2 runs (16 atoms, 800 eV cutoff): 59 s (6×6×6 k-mesh) and 98 s (432 k-points) on 16 vCPUs (Intel Xeon)."]}}